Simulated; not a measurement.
{"formula": "Ta4CoRh", "space_group": "P4/mcc", "property": "electric field gradients and quadrupole couplings", "method": {"name": "r²SCAN", "program": "dft", "known_error": "In our tests on 74 crystals, 83 quadrupole couplings of various elements lay typically 10% from the measured ones, and within 25% four times in five, though small ones can be far off."}, "notes": ["The gradients are for atoms at rest. Vzz is the tensor's principal value of largest size. A coupling is the size of eQVzz/h, for the isotope's tabulated quadrupole moment Q (Stone, IAEA, INDC(NDS)-0833, 2021).", "Spin–orbit coupling is left out, which can move the gradients at and beside Ta. In our tests it moved some heavy elements' by next to nothing, and Bi's in Bi₂Se₃ by over half.", "The remaining notes are on the crystal's structure and ground state.", "r²SCAN puts the magnetic metals Cr, Fe and Co too low in energy beside many of their compounds, so one that has been made can seem unstable, most of all where that element is among its competing phases."], "caution": "Some of these results are doubtful; see the notes after them.", "structure": {"cell": {"a": 6.181, "c": 5.069}, "sites": [["Ta", "8m", 0.151, 0.3324, 0], ["Co", "2a", 0, 0, 0.25], ["Rh", "2c", 0.5, 0.5, 0.25]], "relaxed_in": "r²SCAN", "starting_structure": "a calculated one from the Alexandria database"}, "values": {"sites": {"Ta": {"Vzz_1e21_V_per_m2": 11.7, "asymmetry": 0.3, "isotope": "181Ta", "quadrupole_coupling_size_MHz": 896, "highest_NQR_line_MHz": 190}, "Co": {"Vzz_1e21_V_per_m2": 2.51, "asymmetry": 0.0, "Vzz_axis": "along c (towards a neighbouring Co)", "isotope": "59Co", "quadrupole_coupling_size_MHz": 25.5, "highest_NQR_line_MHz": 5.46}, "Rh": {"Vzz_1e21_V_per_m2": -4.45, "asymmetry": 0.0}}}, "ground_state": {"method": "r²SCAN", "program": "dft", "energy_above_hull_meV_per_atom": 55, "magnetic_order": "none"}, "notes_on_the_results": {"notes": ["By Löwdin's projections, Co's d orbitals hold 7.83 electrons, and dxy + dx²−y² − (dxz + dyz)/2 − dz² is +0.10, with z along the axis of Vzz. These counts move charge from anions to cations, so they compare only between sites with like neighbours, and to about 0.03 electron. A positive imbalance makes Vzz more positive, but uneven p orbitals, which aren't counted, often outweigh it.", "At Ta and Rh, a coarser mesh of k-points may change the gradient by up to a quarter, or by 0.04 × 10²¹ V/m² where it is small."]}, "run_times": {"this_property": ["r²SCAN single point with electric field gradients (12 atoms, 1,008 k-points): 21 s on 16 vCPUs (Intel Xeon).", "r²SCAN single point with electric field gradients (12 atoms, 448 k-points): 48 s on 4 vCPUs (Intel Xeon).", "r²SCAN single point (12 atoms, 448 k-points): 67 s on 4 vCPUs (Intel Xeon).", "Together these used 13 vCPU-minutes."]}}